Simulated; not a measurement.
{"formula": "K4Cr2O7", "space_group": "C2", "property": "electric field gradients and quadrupole couplings", "method": {"name": "r²SCAN+U (U = 1 eV on Cr)", "program": "dft", "known_error": "In our tests on 74 crystals, none a known magnet or with a U, 83 quadrupole couplings lay typically 10% from the measured ones, but small ones can be far off, and in four salts with nearly degenerate d orbitals Fe's Mössbauer splittings were mostly 1.6 to 3 times too large."}, "notes": ["The gradients are for atoms at rest. Vzz is the tensor's principal value of largest size. A coupling is the size of eQVzz/h, for the isotope's tabulated quadrupole moment Q (Stone, IAEA, INDC(NDS)-0833, 2021). A site's number counts its element's sites in the structure's order.", "The gradients are those of the magnetic state, whose order, uneven filling of the orbitals or slight distortion can give a site a gradient or an asymmetry that the structure's symmetry forbids. Where it makes a site's atoms differ, the largest is given. An NQR line leaves out the hyperfine field of that order, which would split it.", "The remaining notes are on the crystal's structure and ground state.", "r²SCAN+U can choose the wrong magnetic order, or give one to a crystal that really has none.", "With a U, an order of the d orbitals can distort a crystal far more than it really does."], "caution": "Some of these results are doubtful; see the notes after them.", "values": {"sites": {"K1": {"Vzz_1e21_V_per_m2": -1.89, "asymmetry": 0.82, "Vzz_axis": "at 14° to its shortest bond (to O)", "isotope": "39K", "quadrupole_coupling_size_MHz": 2.76, "highest_NQR_line_MHz": 1.52}, "K2": {"Vzz_1e21_V_per_m2": 3.66, "asymmetry": 0.26, "Vzz_axis": "at 86° to its shortest bond (to O)", "isotope": "39K", "quadrupole_coupling_size_MHz": 5.34, "highest_NQR_line_MHz": 2.7}, "K3": {"Vzz_1e21_V_per_m2": 1.07, "asymmetry": 0.76, "Vzz_axis": "at 57° to its shortest bond (to O)", "isotope": "39K", "quadrupole_coupling_size_MHz": 1.56, "highest_NQR_line_MHz": 0.853}, "Cr": {"Vzz_1e21_V_per_m2": -6.52, "asymmetry": 0.26, "isotope": "53Cr", "quadrupole_coupling_size_MHz": 23.7, "highest_NQR_line_MHz": 12.0}, "O1": {"Vzz_1e21_V_per_m2": 6.12, "asymmetry": 0.06, "isotope": "17O", "quadrupole_coupling_size_MHz": 3.79, "highest_NQR_line_MHz": 1.14}, "O2": {"Vzz_1e21_V_per_m2": 3.97, "asymmetry": 0.99, "isotope": "17O", "quadrupole_coupling_size_MHz": 2.46, "highest_NQR_line_MHz": 0.652}, "O3": {"Vzz_1e21_V_per_m2": -3.44, "asymmetry": 0.61, "isotope": "17O", "quadrupole_coupling_size_MHz": 2.13, "highest_NQR_line_MHz": 0.6}, "O4": {"Vzz_1e21_V_per_m2": -3.37, "asymmetry": 0.3, "isotope": "17O", "quadrupole_coupling_size_MHz": 2.09, "highest_NQR_line_MHz": 0.615}}}, "structure": {"cell": {"a": 10.167, "b": 6.218, "c": 7.153, "beta": 102.74}, "sites": [["K", "2a", 0, 0, 0], ["K", "2b", 0, 0.9962, 0.5], ["K", "4c", 0.1754, 0.5159, 0.704], ["Cr", "4c", 0.136, 0.5016, 0.1993], ["O", "2a", 0, 0.5437, 0], ["O", "4c", 0.0909, 0.2809, 0.3069], ["O", "4c", 0.1355, 0.7163, 0.3389], ["O", "4c", 0.2202, 0.9487, 0.8663]], "relaxed_in": "r²SCAN+U (U = 1 eV on Cr)", "starting_structure": "a guess, made by putting other elements into another crystal's structure, and relaxing or resizing it with learned potentials"}, "ground_state": {"method": "r²SCAN+U", "program": "dft", "energy_above_hull_meV_per_atom": 59, "magnetic_order": "ferromagnetic", "kind_of_order_is_decided_in_this_method": false}, "notes_on_the_results": {"notes": ["Where the asymmetry is near 1, Vzz's sign and axis say little.", "The remaining notes are on the crystal's structure and ground state.", "The crystal's relaxation began in space group C2/m with 13 atoms in the primitive cell, and didn't keep that symmetry.", "The magnetic order is undecided, since the lowest states are too close to rank with confidence.", "The gap depends on the order: in r²SCAN+U and on the same k-points, another state, with opposed spins and no net moment, has a gap that is 0.10 eV wider.", "The electrons with a U may settle in several states, and this is the lowest that a search found in this cell.", "In our tests on oxides of tetravalent or pentavalent Cr, so narrow a gap in r²SCAN with a U was typically a quarter of HSE06's. So it may be several times too narrow, though the only one that we could set against measurement was too wide."]}, "run_times": {"this_property": ["r²SCAN+U single point with electric field gradients (26 atoms, 120 k-points, spin-polarised): 3.8 min on 16 vCPUs (Intel Xeon)."]}}